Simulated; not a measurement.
{"material": "WSi₂N₄ on WSeS", "family": "stacked monolayers of unlike semiconductors", "design": {"first": "WSeS", "second": "WSi2N4"}, "what": "The band offsets of one monolayer on another. The barrier for an electron is the second sheet's conduction edge less the first's, and for a hole the first's valence edge less the second's. Where a sheet's two faces are of different elements, the one named last faces the other sheet. A polar sheet's free structure may be given either way up. No sheet's stability was tested. Structures are Cartesian, in Å.", "method": "Each free sheet is relaxed in r²SCAN+rVV10 within its structure type, after a rough relaxation in PBEsol. Its band edges against the vacuum are HSE06's, with r²SCAN's shift by spin–orbit coupling. A slightly strained common cell, relaxed in r²SCAN+rVV10, adds the dipole that joining makes. It stands for a twisted or incommensurate stack, on which the spacing and binding depend. The sheets' mixing of states and screening of each other are left out, as are excitons, and an alloy is one ordered cell. All is in VASP, without spin polarisation.", "check_against_measurements": {"summary": "No barrier for electrons was scored against a measurement in this family. Five between dichalcogenides of Mo, W or Pt were missed by 0.07 eV on average (Baranowski 2017, Li 2021, Catanzaro 2023, Zhao 2024, Zhang 2025). The one that was found for another sheet, from MoS₂ into BN, is converted from two measurements for holes that disagree (Xing 2020, Huberich 2026), and the calculation is 1.3 eV under their mean. The barrier for holes failed its check, mostly through doubtful measurements that it missed by up to 2.8 eV, as from WSe₂ into SnS₂ (Zribi 2019). It was 0.4 to 0.5 eV too small into BN from three dichalcogenides (Ulstrup 2019, Sushko 2020, Magorrian 2022), and 0.4 too large from MoSe₂ into PbI₂ (Xiao 2020). From WS₂ into GaS it is 0.97 eV, against 0.58 for stoichiometric GaS and 0.92 for a sulphur-poor film (Lu 2021). The least change below is a guess from those misses. No binding energy was checked.", "properties": {"barrier for electrons": {"bar": "unchecked", "least_change_taken_as_resolved": "0.6 eV"}}, "failed": {"barrier for holes": "an error in a change of 1.12 eV, against a bar of 0.35 and 1.07 for predicting no change, mostly through three doubtful measurements among nine"}}, "caution": "Some of these results are doubtful; see the notes after them.", "first": {"name": "WSeS", "formula": "WSeS", "structure_type": "trigonal prisms, like MoS₂", "edges_against_the_facing_vacuum_eV": {"r2SCAN": {"valence": -5.966, "conduction": -4.127}, "HSE06": {"valence": -6.168, "conduction": -3.981}, "HSE06_with_spin_orbit_shift": {"valence": -5.938, "conduction": -4.034}}, "edges_in_this_cell's_zone": ["K", "K"], "gap_eV": 1.904, "least_direct_gap_eV": 1.904, "vacuum_rise_from_far_to_facing_side_eV": 0.709, "before_relaxing": {"symbols": ["S", "W", "Se"], "cell": [[3.1702, 0.0, 0.0], [-1.5851, 2.745474, 0.0], [0.0, 0.0, 17.387262]], "positions": [[0.0, 1.830316, 7.0], [0.0, 0.0, 8.583144], [0.0, 1.830316, 10.387262]]}, "relaxed": {"symbols": ["S", "W", "Se"], "cell": [[3.237731, 0.0, 0.0], [-1.618866, 2.803957, 0.0], [0.0, 0.0, 17.230382]], "positions": [[-0.0, 1.869305, 7.0], [-0.0, 0.0, 8.529773], [-0.0, 1.869305, 10.230382]]}}, "second": {"name": "WSi2N4", "formula": "WSi2N4", "structure_type": "seven planes, like MoSi₂N₄", "edges_against_the_facing_vacuum_eV": {"r2SCAN": {"valence": -5.199, "conduction": -2.913}, "HSE06": {"valence": -5.583, "conduction": -2.824}, "HSE06_with_spin_orbit_shift": {"valence": -5.598, "conduction": -2.868}}, "edges_in_this_cell's_zone": ["Γ", "K"], "gap_eV": 2.73, "least_direct_gap_eV": 2.76, "vacuum_rise_from_far_to_facing_side_eV": 0.0, "before_relaxing": {"symbols": ["N", "Si", "N", "W", "N", "Si", "N"], "cell": [[2.9484, 0.0, 0.0], [-1.4742, 2.553389, 0.0], [0.0, 0.0, 21.318539]], "positions": [[1.4742, 0.85113, 7.0], [0.0, 1.70226, 7.643982], [0.0, 1.70226, 9.463982], [0.0, 0.0, 10.659269], [0.0, 1.70226, 11.854557], [0.0, 1.70226, 13.674557], [1.4742, 0.85113, 14.318539]]}, "relaxed": {"symbols": ["N", "Si", "N", "W", "N", "Si", "N"], "cell": [[2.895136, 0.0, 0.0], [-1.447568, 2.507261, 0.0], [0.0, 0.0, 20.969224]], "positions": [[1.447568, 0.835754, 7.0], [0.0, 1.671507, 7.492922], [0.0, 1.671507, 9.227917], [0.0, -0.0, 10.484612], [0.0, 1.671507, 11.741307], [0.0, 1.671507, 13.476302], [1.447568, 0.835754, 13.969224]]}}, "alignment": "type II, with electrons in WSeS and holes in WSi₂N₄, 1.69 eV apart", "barriers_from_first_into_second_eV": {"electron": 1.042, "hole": -0.215}, "stack": {"principal_strains": [[0.0164, 0.0164], [-0.0156, -0.0156]], "spacing_A": 3.319, "rigid_binding_meV_per_A2": 19.63, "rise_of_second_sheet_by_the_dipole_eV": -0.124, "before_relaxing": {"symbols": ["S", "W", "Se", "S", "W", "Se", "S", "W", "Se", "N", "Si", "N", "W", "N", "Si", "N", "N", "Si", "N", "W", "N", "Si", "N", "N", "Si", "N", "W", "N", "Si", "N", "N", "Si", "N", "W", "N", "Si", "N"], "cell": [[5.699822, 0.0, 0.0], [-2.84991, 4.936191, 0.0], [0.0, 0.0, 27.394606]], "positions": [[1.899941, 3.290794, 10.230382], [0.0, 3.290794, 8.700609], [1.899941, 3.290794, 7.0], [1.899941, -0.0, 10.230382], [0.0, 0.0, 8.700609], [1.899941, -0.0, 7.0], [-0.94997, 1.645397, 10.230382], [2.849911, 1.645397, 8.700609], [-0.94997, 1.645397, 7.0], [4.584867, 0.992698, 20.394606], [0.31, 1.815397, 19.901684], [0.31, 1.815397, 18.166689], [-1.114955, 2.638096, 16.909994], [0.31, 1.815397, 15.653299], [0.31, 1.815397, 13.918304], [4.584867, 0.992698, 13.425382], [1.734956, 0.992698, 20.394606], [3.159911, 1.815397, 19.901684], [3.159911, 1.815397, 18.166689], [1.734956, 2.638096, 16.909994], [3.159911, 1.815397, 15.653299], [3.159911, 1.815397, 13.918304], [1.734956, 0.992698, 13.425382], [3.159912, 3.460794, 20.394606], [-1.114955, 4.283493, 19.901684], [-1.114955, 4.283493, 18.166689], [0.31, 0.17, 16.909994], [-1.114955, 4.283493, 15.653299], [-1.114955, 4.283493, 13.918304], [3.159912, 3.460794, 13.425382], [0.310001, 3.460794, 20.394606], [1.734956, 4.283493, 19.901684], [1.734956, 4.283493, 18.166689], [3.159911, 0.17, 16.909994], [1.734956, 4.283493, 15.653299], [1.734956, 4.283493, 13.918304], [0.310001, 3.460794, 13.425382]]}, "relaxed": {"symbols": ["S", "W", "Se", "S", "W", "Se", "S", "W", "Se", "N", "Si", "N", "W", "N", "Si", "N", "N", "Si", "N", "W", "N", "Si", "N", "N", "Si", "N", "W", "N", "Si", "N", "N", "Si", "N", "W", "N", "Si", "N"], "cell": [[5.699822, 0.0, 0.0], [-2.84991, 4.936191, 0.0], [0.0, 0.0, 27.527526]], "positions": [[1.896662, 3.291028, 10.196666], [-6.3e-05, 3.291055, 8.680094], [1.900682, 3.290856, 7.000405], [1.900701, -0.003943, 10.195626], [-0.000356, -7.7e-05, 8.683779], [1.89907, 0.000985, 7.000385], [-0.948307, 1.649544, 10.193651], [2.849464, 1.645566, 8.684048], [-0.950873, 1.644792, 7.0], [4.584979, 0.993544, 20.527422], [0.310578, 1.816444, 20.016181], [0.309179, 1.81521, 18.287441], [-1.116035, 2.638064, 17.018608], [0.309079, 1.815676, 15.751294], [0.31052, 1.814782, 14.021134], [4.584991, 0.989292, 13.518876], [1.735056, 0.993552, 20.527526], [3.160492, 1.816458, 20.01623], [3.159276, 1.815263, 18.287497], [1.733863, 2.637731, 17.018948], [3.159084, 1.815576, 15.75159], [3.161691, 1.814989, 14.021662], [1.73548, 0.994951, 13.51536], [3.160028, 3.461649, 20.527523], [-1.114383, 4.284573, 20.016196], [-1.115658, 4.283556, 18.287353], [0.308944, 0.169668, 17.018226], [-1.115344, 4.283509, 15.750073], [-1.11294, 4.283871, 14.019005], [3.162983, 3.46, 13.513058], [0.310107, 3.461647, 20.527308], [1.735557, 4.284563, 20.016187], [1.734315, 4.283403, 18.287409], [3.158951, 0.169691, 17.018398], [1.734126, 4.281916, 15.750816], [1.736622, 4.28084, 14.020273], [0.310245, 3.459632, 13.511002]]}}, "notes_on_the_results": {"warnings": ["One barrier is too near zero for this method to settle the type of alignment."]}, "run_times": ["r²SCAN+rVV10 relaxation of a free sheet in VASP, on 10×10 k-points (3 atoms): 328 s on 16 vCPUs (Intel Xeon).", "r²SCAN and HSE06 bands of a free sheet in VASP, on 18×18 k-points, 2 runs (3 to 7 atoms): 476 to 591 s each on 16 vCPUs (AMD EPYC, Intel Xeon).", "r²SCAN bands of a free sheet with spin–orbit coupling in VASP, on 36×36 k-points, 2 runs (3 to 7 atoms): 524 to 925 s each on 16 vCPUs (AMD EPYC).", "r²SCAN+rVV10 relaxation of a free sheet in VASP, on 11×11 k-points (7 atoms): 219 s on 16 vCPUs (AMD EPYC).", "r²SCAN+rVV10 search for the stack's spacing in VASP, on 4×4 k-points (37 atoms): 823 s on 16 vCPUs (AMD EPYC).", "r²SCAN+rVV10 relaxation of the stack in VASP, on 4×4 k-points (37 atoms): 1,125 s on 16 vCPUs (AMD EPYC).", "r²SCAN+rVV10 energy and dipole of the stack in VASP, on 4×4 k-points (37 atoms): 339 s on 16 vCPUs (Intel Xeon).", "r²SCAN+rVV10 energy and dipole of the stack's lower sheet in VASP, on 4×4 k-points (9 atoms): 221 s on 16 vCPUs (Intel Xeon).", "r²SCAN+rVV10 energy and dipole of the stack's upper sheet in VASP, on 4×4 k-points (28 atoms): 179 s on 16 vCPUs (AMD EPYC)."]}